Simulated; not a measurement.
{"formula": "La6Co2Ru", "space_group": "C2/m", "property": "Mössbauer parameters", "of": {"nucleus": "99Ru"}, "method": {"name": "r²SCAN", "program": "dft", "known_error": "In our tests its isomer shifts missed 11 measured ones by 0.06 mm/s on average, of a range of 1.9."}, "notes": ["The parameters are for atoms at rest. Velocities are for the γ ray of 89.4 keV. The coupling is eQVzz, for the excited level's tabulated quadrupole moment Q of +231 mb (Stone, IAEA, INDC(NDS)-0833, 2021).", "The isomer shift is against Ru metal, from the density at the nucleus by a straight line that is fitted to the measured shifts of 11 sites. Four of those are complex ions, which we calculated in salts of our own choice. We haven't compared this nucleus's calculated couplings with measured ones.", "The remaining notes are on the crystal's structure and ground state.", "r²SCAN puts the magnetic metals Cr, Fe and Co too low in energy beside many of their compounds, so one that has been made can seem unstable, most of all where that element is among its competing phases."], "caution": "The crystal's structure or ground state is in some doubt; see the notes after the results.", "structure": {"cell": {"a": 13.879, "b": 3.97, "c": 9.547, "beta": 84.99}, "sites": [["La", "4i", 0.0767, 0, 0.7147], ["La", "4i", 0.3269, 0, 0.6159], ["La", "4i", 0.3606, 0, 0.9755], ["Co", "4i", 0.2829, 0, 0.2986], ["Ru", "2a", 0, 0, 0]], "relaxed_in": "r²SCAN", "starting_structure": "a calculated one from the Alexandria database"}, "values": {"sites": {"Ru": {"isomer_shift_mm_per_s": 0.41, "quadrupole_coupling_mm_per_s": -0.36, "Vzz_1e21_V_per_m2": -4.6, "asymmetry": 0.28, "Vzz_axis": "at 61° to its shortest bond (to La)"}}}, "ground_state": {"method": "r²SCAN", "program": "dft", "energy_above_hull_meV_per_atom": 119, "magnetic_order": "none"}, "notes_on_the_results": {"notes": ["By Löwdin's projections, Ru's d orbitals hold 7.57 electrons, and dxy + dx²−y² − (dxz + dyz)/2 − dz² is −0.02, with z along the axis of Vzz. These counts move charge from anions to cations, so they compare only between sites with like neighbours, and to about 0.03 electron. A positive imbalance makes Vzz more positive, but uneven p orbitals, which aren't counted, often outweigh it.", "The remaining notes are on the crystal's structure and ground state.", "The crystal's relaxation moved far from the starting structure."]}, "run_times": {"this_property": ["r²SCAN single point with electric field gradients, 2 runs (9 atoms): 34 s (800 k-points) and 50 s (1,764 k-points) on 16 vCPUs.", "r²SCAN single point (9 atoms, 400 k-points): 21 s on 16 vCPUs (AMD EPYC).", "Together these used 28 vCPU-minutes."]}}